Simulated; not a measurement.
{"formula": "Rb2Li2CeTe4", "space_group": "C2/m", "property": "orbital make-up of the electronic states", "method": {"name": "r²SCAN+rVV10, with Löwdin's projections of the states", "program": "our DFT code", "known_error": "In our tests on 61 crystals, our DFT code and VASP agreed within 0.05 eV on a centre and 1 point on a share nine times in ten, but another choice of orbitals often changes a share by 10 to 60% of itself, and typically moves a centre by 0.1 eV, or by 0.3 for an early metal's d and 0.7 for a metal's p."}, "notes": ["Our DFT code projects the states on free atoms' orbitals, made orthogonal by Löwdin's method, and our own script averages over energy, so counts and shares are approximate.", "A shell's centre is the mean energy of the middle 80% of its filled states, over all its element's atoms, and its marks are the means around their 10% and 90% points. Its count includes its share of the bonds, so a formally empty shell has one too.", "Energies are from the valence-band top, and states are counted down to −12 eV, or −17 for Rb 4p, Ce 5d, Te 5s and Te 5p. A shell may have gaps between its marks, so its centre is a mean and needn't be a level. Weight in a distant band can pull a mark far out, and the centre too.", "The shares of the highest filled and the lowest empty state are means over any states that are degenerate with them. Those within 0.3 eV can differ, since a flatter band nearby can outweigh that state.", "The rest of the states lies in shells that aren't named, such as most elements' outer s, or in no orbital, as between the atoms. Most metals' empty p shells aren't projected on, so their neighbours' counts and shares take in part of that weight.", "The d shell of Ce is wide enough to take in part of the neighbours' states, so its weight in the filled states can be too high.", "These states are calculated without spin–orbit coupling, which would split Ce 4f, Rb 4p and Te 5p.", "The remaining notes are on the crystal's structure and ground state.", "r²SCAN leaves the 4f electron of trivalent Ce at the Fermi level, which can make an insulator a metal. A partly filled 4f shell has several states in r²SCAN, and a calculation can end in one that is up to 0.1 eV per atom above the lowest.", "Without spin–orbit coupling, a narrow gap in r²SCAN+rVV10 of a compound of Sb, Te, Hg or Tl can be too wide as well as too narrow.", "With spin–orbit coupling a gap in r²SCAN+rVV10 is usually too narrow, so it needn't be nearer the real one than the gap without."], "caution": "The crystal's structure or ground state is in some doubt; see the notes after the results.", "structure": {"cell": {"a": 16.594, "b": 4.597, "c": 8.405, "beta": 109.73}, "sites": [["Rb", "4i", 0.1371, 0, 0.5659], ["Li", "4i", 0.3188, 0, 0.0118], ["Ce", "2a", 0, 0, 0], ["Te", "4i", 0.1957, 0, 0.1762], ["Te", "4i", 0.4854, 0, 0.2378]], "relaxed_in": "r²SCAN+rVV10", "starting_structure": "a calculated one from the Alexandria database"}, "values": {"filled_shells": {"Rb 4p": {"electrons_per_atom": 6.0, "centre_eV": -10.79, "lower_mark_eV": -10.9, "upper_mark_eV": -10.5}, "Ce 5d": {"electrons_per_atom": 2.2, "centre_eV": null, "lower_mark_eV": null, "upper_mark_eV": -0.8}, "Ce 4f": {"electrons_per_atom": 1.1, "centre_eV": -0.48, "lower_mark_eV": -1.2, "upper_mark_eV": -0.1}, "Te 5s": {"electrons_per_atom": 1.7, "centre_eV": -9.58, "lower_mark_eV": -10.2, "upper_mark_eV": -9.3}, "Te 5p": {"electrons_per_atom": 4.8, "centre_eV": -1.17, "lower_mark_eV": -2.2, "upper_mark_eV": -0.3}}, "shares_within_0.3_eV_of_the_valence_band_top_percent": {"Te 5p": 81, "Ce 4f": 15, "Ce 5d": 2, "the rest": 2}, "shares_within_0.3_eV_of_the_conduction_band_bottom_percent": {"Ce 4f": 96, "Te 5p": 3, "the rest": 1}, "shares_of_the_highest_filled_state_percent": {"Te 5p": 97, "Ce 5d": 1, "the rest": 3}, "shares_of_the_lowest_empty_state_percent": {"Ce 4f": 100}}, "ground_state": {"method": "r²SCAN+rVV10", "program": "our DFT code", "energy_above_hull_meV_per_atom": 17, "magnetic_order": "none"}, "notes_on_the_results": {"notes": ["Part of Ce 5d lies far down, among the s bands, which pull its lower mark down to −8.5 eV, and can pull its centre too, which comes out at −2.21 eV, so neither is given as a value.", "The highest energy at which Rb 4p holds most of the states is −10.66 eV, and the next band begins 0.40 eV above that.", "The remaining notes are on the crystal's structure and ground state.", "Its Ce comes out tetravalent, with no moment, which is doubtful in a compound without N, O, F or Cl: in our tests Ce was trivalent in all 30 such compounds that had a gap and a measured structure, though most of their formulas ask for that. So the real crystal, if it exists, may have moments on Ce, and then a narrower gap or none, whatever the method's usual error."]}, "run_times": {"this_property": ["Our DFT code, r²SCAN+rVV10 single point with density of states (9 atoms, 196 k-points, 1,183-point k-mesh for the density of states): 52 s on 16 vCPUs (AMD EPYC)."]}}